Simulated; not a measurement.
{"what": "The passage of one Pt atom through monolayer 1T-PtSe₂ with no defect.", "series": ["Metals through monolayer 1T-PtSe₂ with no defect (the metal changes)", "Pt through openings in monolayer 1T-PtSe₂ (the opening changes)", "Pt through sheets with no defect (the sheet changes)"], "method": "Plane-wave PAW DFT in our DFT code, with a smooth cutoff about 570 eV, Gaussian smearing of 0.01 eV, a dipole correction and a search for lower electronic states at each minimum and top. Structures, and every value that names no other method, are from r²SCAN+rVV10 on Γ alone, at its own lattice constant. The values of HSE06+rVV10, rev-vdW-DF2, RPBE are single points at those structures, and not their own minima or saddles. HSE06's rVV10 has our DFT code's own fitted damping. RPBE has no dispersion. Each value under energies includes the change that r²SCAN+rVV10 gave on a Γ-centred 3×3 k-mesh. The periodic cell is neutral, with one guest, and the sheet free-standing, with no substrate, metal film or field. Energies are static, with no zero-point or thermal terms, and with collinear spin and no spin–orbit coupling.", "search": "The learned potential PET-MAD-S 1.6 proposed the structures: it dropped the atom on up to ten spots of each face (or of one, where they're alike) and put it at 16 random places in the sheet, all within 2.4 Å of the cell's middle, and relaxed 5 ways through, of which 2 had their minima relaxed in DFT. The minima and tops given here were then relaxed in r²SCAN+rVV10, with every atom free and the cell fixed, the tops by a climbing elastic band. The atom was also dropped on any of the usual sites that those lacked in r²SCAN+rVV10 itself. The path is the lowest over all those hops, which may be joined through copies by symmetry. Hops that looked far lower than the highest weren't climbed. No path was tried on which the atom stays behind in place of one of the sheet's, so a lower route may exist.", "lab_check": "The barriers are unchecked, as we found no measured one for a metal's passage through a known opening. Against related measurements, mostly on supported sheets or bulk crystals, r²SCAN+rVV10 missed two of our marks. Taking a top under the free atom's energy plus 0.3 eV as passable, it gave 4 of 5 reported outcomes (3 of them inferred with DFT's help), but not the only one that was blocked, Au at bilayer silica. For K on graphene it gave a binding 46% (0.46 eV) stronger, and a height just over 7% lower, than those on graphite, against marks of 25% and 7%. It met our marks on 6 bond lengths in graphene's holes (1.2% off on average; 4 are EXAFS fits of N-doped carbon powders) and on adatoms' sites and magnetism (5 of 6 right, but not Co's site).", "known_errors": "The search can miss a lower path or minimum. A second one, with other random starts and twice the effort, moved 5 of 58 random cases' barriers by over 0.1 eV: one down by 0.4 eV (53%), and four up by 8 to 14%. Another learned potential led DFT to a barrier over 0.1 eV lower in 2 of 27 (by 4 to 5%), and to such a deeper minimum in 1 of 28 (by 7% of its binding). Cells about twice as large moved 10 barriers by 0.05 eV on average (1.5% of their mean, but 45% of the smallest), and their binding energies by up to 7%, though the cases that depend most on the k-mesh weren't among them. In 4 cases VASP, on the same structures, differed by up to 0.02 eV in the barrier (at most 8%) and up to 0.13 eV in the binding energy (29% of that one).", "definitions": "A minimum counts if the guest has pulled none of the sheet's atoms from its place, or else only where no other was found. A landing is the lowest such one that an atom dropped from that side relaxed into, which can lie within the sheet, or at which the proposed paths stopped at over 1.8 Å from the middle on that side, if the way from there has the same top. A barrier is the path's top over that landing, so it leaves out the energy to get away again afterwards. The binding energy is the free atom's and the empty sheet's, less that of the deepest minimum that counts, which needn't lie on the path. A height is over the sheet's middle plane, as that lies about the atom. The solid metal is fcc Pt.", "empty_sheet": {"cell": "Pt16Se32", "unstrained_lattice_constant_A": 3.684, "faces_are_alike": true, "widest_straight_channel_radius_to_the_nuclei_A": 1.22, "cell_moment_muB": {"r²SCAN+rVV10": 0.0, "HSE06+rVV10": 0.0, "rev-vdW-DF2": 0.0, "RPBE": 0.0}, "highest_filled_and_lowest_empty_level_from_the_upper_vacuum_eV": {"r²SCAN+rVV10": [-5.87, -4.3], "HSE06+rVV10": [-6.06, -4.14]}}, "free_atom_moment_muB": {"r²SCAN+rVV10": 2.0, "HSE06+rVV10": 2.0, "rev-vdW-DF2": 2.0, "RPBE": 2.0}, "energies": {"barrier_from_above_eV": {"r²SCAN+rVV10": 1.65, "HSE06+rVV10": 1.68, "rev-vdW-DF2": 1.46, "RPBE": 1.54}, "binding_energy_eV": {"r²SCAN+rVV10": 3.54, "HSE06+rVV10": 3.18, "rev-vdW-DF2": 3.51, "RPBE": 2.58}, "top_over_the_free_atom_eV": {"r²SCAN+rVV10": -1.89, "HSE06+rVV10": -1.5, "rev-vdW-DF2": -2.05, "RPBE": -1.04}, "deepest_minimum_over_the_solid_metal_eV": {"r²SCAN+rVV10": 2.57}, "top_over_the_solid_metal_eV": {"r²SCAN+rVV10": 4.22}}, "rates": {"about": "log₁₀ of the passages a second of an atom at the upper landing, by Arrhenius's law with an assumed, and not calculated, attempt frequency of 10¹³ per second. It leaves out getting away on the far side, and the atom's leaving by easier ways.", "at_100_C": {"r²SCAN+rVV10": -9.3, "HSE06+rVV10": -9.7, "rev-vdW-DF2": -6.7, "RPBE": -7.8, "spread_in_decades": 3.0}, "at_400_C": {"r²SCAN+rVV10": 0.6, "HSE06+rVV10": 0.4, "rev-vdW-DF2": 2.1, "RPBE": 1.5, "spread_in_decades": 1.6}}, "landing_from_above": {"height_A": 2.2, "nearest_neighbours_A": {"Se": [2.27, 2.48], "Pt": [2.56]}, "guest_hirshfeld_moment_muB": 0.0, "guest_bader_charge_e": -0.1, "sheet_bonds_opened": ["Pt–Se from 2.51 to 3.58 Å"], "largest_move_of_a_sheet_atom_A": 0.9, "cell_moment_muB": {"r²SCAN+rVV10": 0.0, "HSE06+rVV10": 0.0, "rev-vdW-DF2": 0.0, "RPBE": 0.0}, "highest_filled_and_lowest_empty_level_from_the_upper_vacuum_eV": {"r²SCAN+rVV10": [-5.6, -4.65], "HSE06+rVV10": [-5.83, -4.49]}}, "top_of_the_path": {"height_A": -0.43, "nearest_neighbours_A": {"Se": [2.38, 2.47], "Pt": [2.58, 2.59, 2.69]}, "guest_hirshfeld_moment_muB": 0.0, "guest_bader_charge_e": -0.02, "sheet_bonds_opened": ["Pt–Se from 2.51 to 3.46 Å", "Pt–Se from 2.51 to 4.74 Å", "Pt–Se from 2.51 to 3.80 Å"], "sheet_bonds_made": ["Pt–Pt from 3.68 to 2.79 Å", "Se–Se from 3.68 to 2.49 Å"], "largest_move_of_a_sheet_atom_A": 2.0, "cell_moment_muB": {"r²SCAN+rVV10": 0.0, "HSE06+rVV10": 0.0, "rev-vdW-DF2": 0.0, "RPBE": 0.0}, "highest_filled_and_lowest_empty_level_from_the_upper_vacuum_eV": {"r²SCAN+rVV10": [-5.53, -4.76], "HSE06+rVV10": [-5.8, -4.62]}, "energy_of_bending_the_sheet_alone_eV": 4.73}, "lower_minimum_with_an_atom_of_the_sheet_out_of_its_place": {"under_the_deepest_that_counts_eV": 0.34, "height_A": 1.47, "from_the_axis_A": 1.05, "nearest_neighbours_A": {"Se": [2.35], "Pt": [2.58, 2.6, 2.63]}, "sheet_bonds_opened": ["Pt–Se from 2.51 to 4.90 Å", "Pt–Se from 2.51 to 3.87 Å", "Pt–Se from 2.51 to 3.37 Å"], "sheet_bonds_made": ["Se–Se from 3.69 to 2.42 Å"]}, "path": {"about": "From above to below, in r²SCAN+rVV10, without the finer mesh. Energies count from the landing from above, and the images' include the smearing's entropy.", "steps": [{"minimum_eV": 0.0, "height_A": 2.2, "nearest_neighbours_A": {"Se": [2.27, 2.48], "Pt": [2.56]}}, {"hop": "climbed", "images_height_A": [2.2, 1.54, 0.69, 0.56, 0.14, -0.43, -1.53, -1.42, -2.2], "images_eV": [0.0, 0.66, 0.91, 0.89, 0.67, 1.41, -0.11, 0.11, 0.0], "images_cell_moment_muB": [0, 0, 0, 0, 0, 0, 0, 0, 0], "its_dips_relaxed": [{"minimum_eV": 0.47, "height_A": 0.24, "nearest_neighbours_A": {"Se": [2.33, 2.52, 2.52], "Pt": [2.58, 2.69, 2.69]}}, {"minimum_eV": -0.34, "height_A": -1.47, "nearest_neighbours_A": {"Se": [2.35], "Pt": [2.58, 2.6, 2.63]}}]}, {"minimum_eV": 0.0, "height_A": -2.2, "nearest_neighbours_A": {"Se": [2.27, 2.48], "Pt": [2.56]}}], "higher_paths_tops_eV": [1.88]}, "structures": {"about": "Cartesian positions in Å, from r²SCAN+rVV10, of the guest and of 24 of the sheet's atoms about its way.", "cell": [[14.737, 0.0, 0.0], [-7.368, 12.763, 0.0], [0.0, 0.0, 17.0]], "empty": ["Pt -0.92 1.60 0.00", "Se 0.92 0.53 1.33", "Se -0.92 -0.53 -1.33", "Pt -2.76 4.79 0.00", "Se -0.92 3.72 1.33", "Se -2.76 2.66 -1.33", "Pt 0.92 -1.60 0.00", "Se 2.76 -2.66 1.33", "Se 0.92 -3.72 -1.33", "Pt 2.76 1.60 0.00", "Se 4.61 0.53 1.33", "Se 2.76 -0.53 -1.32", "Pt 0.92 4.79 0.00", "Se 2.76 3.72 1.33", "Se 0.92 2.66 -1.33", "Pt 4.61 -1.60 0.00", "Se -4.61 -2.66 1.32", "Pt -4.61 1.60 0.00", "Se -2.76 0.53 1.33", "Se -4.61 -0.53 -1.33", "Pt -0.92 -4.79 0.00", "Pt -2.76 -1.60 0.00", "Se -0.92 -2.66 1.33", "Se -2.76 -3.72 -1.33"], "landing_from_above": ["Pt -0.01 -1.46 2.32", "Pt -0.92 1.60 0.05", "Se 0.97 0.62 1.38", "Se -0.92 -0.58 -1.19", "Pt -2.75 4.80 0.00", "Se -0.91 3.74 1.33", "Se -2.73 2.65 -1.30", "Pt 1.08 -1.46 0.00", "Se 2.86 -2.60 1.31", "Se 0.86 -3.65 -1.17", "Pt 2.82 1.61 -0.09", "Se 4.65 0.54 1.23", "Se 2.83 -0.52 -1.46", "Pt 0.93 4.77 -0.02", "Se 2.80 3.71 1.26", "Se 0.91 2.64 -1.35", "Pt 4.65 -1.58 -0.10", "Se -4.72 -2.67 1.34", "Pt -4.59 1.60 0.00", "Se -2.76 0.53 1.38", "Se -4.55 -0.51 -1.34", "Pt -0.94 -4.80 0.12", "Pt -2.81 -1.63 0.11", "Se -1.56 -3.04 1.83", "Se -2.76 -3.73 -1.24"], "top_of_the_path": ["Pt -0.59 -0.09 -0.65", "Pt -1.27 2.41 -0.48", "Se 0.86 0.35 1.30", "Se -1.61 0.87 -2.58", "Pt -2.70 4.75 0.02", "Se -0.83 3.80 1.42", "Se -3.27 2.58 -1.86", "Pt 1.07 -1.85 0.24", "Se 2.98 -2.89 1.49", "Se 0.98 -3.83 -1.22", "Pt 2.70 1.52 0.07", "Se 4.57 0.46 1.40", "Se 2.74 -0.66 -1.21", "Pt 1.01 4.85 0.08", "Se 2.78 3.67 1.40", "Se 1.02 2.80 -1.35", "Pt 4.64 -1.67 0.08", "Se -4.55 -2.65 1.38", "Pt -4.70 1.55 -0.14", "Se -2.74 0.71 1.17", "Se -4.56 -0.65 -1.32", "Pt -0.88 -4.86 0.08", "Pt -2.68 -1.58 0.12", "Se -0.89 -2.75 1.45", "Se -2.67 -3.69 -1.22"]}, "run_times": ["relaxation with r²SCAN+rVV10 in our DFT code (3 atoms): 9 s on 8 vCPUs (AMD EPYC).", "starting structures, relaxed by the learned potential PET-MAD-S 1.6 (48 atoms): 30 s on 4 vCPUs (AMD EPYC).", "r²SCAN+rVV10 relaxations in our DFT code, with searches for lower electronic states, 13 runs (48 to 49 atoms): 60 to 767 s each on 16 vCPUs (AMD EPYC, Intel Xeon).", "a search for resting places and paths, by the learned potential PET-MAD-S 1.6 (49 atoms): 1,158 s on 8 vCPUs (AMD EPYC).", "r²SCAN+rVV10 climbing elastic band in our DFT code, with a search for lower electronic states at its top, 3 runs (49 atoms): 657 to 1,590 s each on 16 vCPUs (AMD EPYC).", "single points in our DFT code, with searches for lower electronic states, by r²SCAN+rVV10, rev-vdW-DF2, RPBE, 4 runs (1 to 49 atoms): 229 to 1,195 s each on 16 vCPUs (AMD EPYC, Intel Xeon).", "HSE06+rVV10 single point in our DFT code, started from r²SCAN+rVV10's, with searches for lower electronic states, 3 runs (1 to 49 atoms): 41 to 45 s each on one H200.", "single points in our DFT code, with searches for lower electronic states, by r²SCAN+rVV10 (48 atoms): 375 s on 16 vCPUs (Intel Xeon).", "HSE06+rVV10 single point in our DFT code, started from r²SCAN+rVV10's, with searches for lower electronic states (48 atoms): 31 s on one H100.", "r²SCAN+rVV10 relaxation of the solid metal in our DFT code (1 atoms): 10 s on 8 vCPUs (AMD EPYC)."]}